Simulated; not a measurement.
{"formula": "PbS", "space_group": "Fm-3m", "property": "core-level shift in X-ray photoemission", "of": {"line": "S 2p", "reference": "2H-TaS₂, in space group 194"}, "method": {"name": "r²SCAN without spin–orbit coupling, with a core electron taken out of one atom in a supercell of 32 atoms, and the valence electrons relaxed (ΔSCF). Our own script subtracts the reference crystal's result", "program": "VASP 6.6.1, with our DFT code and pydefect 0.10.1 for a charged supercell's images", "known_error": "In our tests on 31 lines of mostly covalent crystals with a gap and no oxygen or halogen, it missed the measured shifts by 0.3 eV on average, usually too high, and by about 0.9 in diamond, AlN and ZnS, while in ionic oxides most shifts were about 1 eV too high."}, "notes": ["The hole leaves the supercell charged. The screening part includes a correction of +0.15 eV for its periodic images, with the electrons' permittivity of 14.4 that our DFT code gives in r²SCAN.", "Counted from the valence band's top, as the known error's measurements of such crystals are too, a shift tells as much of that top as of the atom's charge. Counted from the Fermi level, as most spectra are, the line would lie higher by up to that top's real distance from the conduction band. The top is r²SCAN's, whose error differs between kinds of state, so a small shift between two crystals with unlike tops may be the functional's.", "A positive shift is a higher binding energy than the reference's. The initial-state part is from the level's depth in the ground state, and the screening part is positive where the hole is screened less well than in the reference. Satellites, vibrations and surfaces are left out.", "The level's depth is from the crystal's own cell, and the screening part from two runs of the supercell with the same settings, with the hole and without. There the hole's atom is a species of its own, and the others may have softer PAW files.", "The reference was calculated at its measured structure.", "The remaining notes are on the crystal's structure and ground state.", "The ground state's two gaps alone don't show whether spin–orbit coupling has inverted the bands.", "Without spin–orbit coupling, the gap in r²SCAN+rVV10 of a compound of Pb, Bi or Po can be far wider than the real one, as it is in PbTe and Bi₂Te₃.", "With spin–orbit coupling a gap in r²SCAN+rVV10 is usually too narrow, unless the bands are inverted, so it needn't be nearer the real one than the gap without."], "structure": {"cell": {"a": 5.941}, "sites": [["Pb", "4a", 0, 0, 0], ["S", "4b", 0.5, 0.5, 0.5]], "relaxed_in": "r²SCAN+rVV10", "starting_structure": "a measured one from the Crystallography Open Database"}, "values": {"binding_energy_from_the_valence_band_top_eV": 160.84, "binding_energy_shift_eV": 0.03, "initial_state_part_eV": 0.06, "screening_part_eV": -0.03, "counted_from": "the valence band's top", "reference_counted_from": "the Fermi level"}, "ground_state": {"method": "r²SCAN+rVV10", "program": "our DFT code", "energy_above_hull_meV_per_atom": 0, "magnetic_order": "none"}, "run_times": {"this_property": ["Our DFT code, r²SCAN DFPT permittivity and Born charges with their ground state (2 atoms, 9×9×9 k-mesh, 9×9×9 k-mesh for the density and further k-points of its own for the field's response): 21 s on 4 vCPUs (AMD EPYC).", "pydefect, image-charge correction: 2 s on 4 vCPUs (AMD EPYC).", "Its runs, timed or not, include those on its reference."]}}